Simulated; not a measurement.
{"material": "amorphous Fe₇₄Si₁₃B₉Zr₂Co₁Cu₁", "nominal_atomic_percent": {"B": 9.0, "Co": 1.0, "Cu": 1.0, "Fe": 74.0, "Si": 13.0, "Zr": 2.0}, "how_its_cells_were_made": "The learned potential PET-OMat-S 1.0 cooled 4 melts of about 100 atoms (starting temperature 2500 to 2800 K) at 69 to 77 K/ps, with its pressure corrected to DFT's, to 45% of their starting temperature, and then to 300 K in a few ps. VASP, in r²SCAN at one k-point, with collinear spin from a ferromagnetic start, then relaxed each glass's atoms and volume at 0 K. So fast a quench leaves more disorder than a real glass has, and the composition may really crystallise or unmix.", "cell": "Number 3 of 4. One cell's values scatter about the glass's.", "atoms_in_the_cell": {"B": 8, "Co": 1, "Cu": 1, "Fe": 73, "Si": 13, "Zr": 2}, "structure": {"method": "A learned potential's quench, relaxed in r²SCAN by VASP.", "cubic_cell_side_angstrom": 10.442, "positions_angstrom": {"B": [[10.05, 0.8, 6.16], [6.84, 1.89, 7.18], [5.92, 0.67, 9.8], [2.96, 8.9, 7.68], [8.64, 9.53, 8.95], [1.89, 0.92, 9.19], [1.13, 2.01, 10.21], [0.55, 2.18, 1.36]], "Co": [[10.32, 8.17, 8.83]], "Cu": [[9.53, 6.1, 9.77]], "Fe": [[2.14, 9.37, 9.37], [6.76, 2.71, 5.22], [3.66, 8.9, 0.93], [1.71, 0.26, 0.96], [5.73, 4.0, 7.25], [9.58, 5.41, 4.57], [5.04, 1.88, 8.3], [0.69, 2.35, 8.17], [7.83, 3.74, 3.19], [8.19, 4.23, 0.45], [3.32, 5.29, 4.5], [7.33, 1.04, 3.66], [6.23, 8.76, 6.42], [1.35, 7.9, 7.11], [4.34, 2.69, 5.77], [7.2, 2.6, 9.19], [7.88, 9.84, 2.13], [6.93, 10.43, 8.12], [3.52, 0.77, 2.26], [8.14, 7.28, 5.67], [2.51, 2.75, 1.29], [8.85, 8.38, 0.39], [7.44, 4.95, 5.55], [7.99, 0.71, 5.9], [4.78, 9.41, 8.41], [1.12, 3.98, 4.33], [2.94, 2.92, 9.17], [0.83, 10.35, 7.57], [9.23, 9.24, 6.81], [10.36, 10.4, 9.88], [6.66, 7.81, 2.06], [4.37, 4.24, 1.93], [9.46, 2.51, 4.7], [5.35, 6.79, 4.63], [1.4, 9.9, 5.34], [1.35, 1.9, 5.64], [1.13, 1.34, 3.23], [3.42, 6.89, 2.56], [2.55, 3.79, 6.75], [7.04, 2.26, 1.33], [9.39, 7.97, 3.03], [7.49, 5.18, 8.42], [5.36, 6.82, 8.87], [0.04, 7.89, 5.13], [3.79, 0.55, 10.08], [3.73, 9.25, 5.93], [2.95, 7.22, 9.06], [8.39, 3.27, 6.89], [9.22, 1.59, 2.24], [1.87, 9.1, 3.03], [9.72, 10.32, 4.2], [8.96, 1.19, 8.09], [3.12, 2.99, 3.72], [10.23, 3.91, 2.34], [0.96, 6.46, 3.45], [9.63, 6.26, 7.18], [9.47, 2.29, 10.39], [3.07, 0.87, 7.36], [7.97, 0.42, 10.42], [5.69, 0.2, 1.35], [7.79, 7.69, 8.4], [0.8, 4.13, 0.07], [4.88, 6.78, 0.7], [1.31, 5.41, 8.41], [6.5, 8.91, 10.19], [5.65, 4.48, 10.02], [3.86, 6.94, 6.75], [6.43, 5.26, 1.91], [5.25, 2.02, 3.3], [3.1, 5.29, 0.12], [5.49, 0.56, 5.97], [1.37, 5.88, 5.91], [9.05, 6.0, 1.8]], "Si": [[7.56, 9.13, 4.4], [6.25, 6.45, 6.81], [5.45, 4.34, 4.14], [4.82, 2.39, 0.51], [10.25, 9.8, 1.85], [3.32, 0.8, 4.67], [7.6, 6.32, 3.62], [2.06, 4.88, 2.22], [3.8, 5.05, 8.32], [9.5, 4.02, 8.79], [2.62, 7.61, 4.77], [0.13, 3.99, 6.46], [7.26, 6.52, 0.04]], "Zr": [[1.1, 7.35, 0.77], [4.88, 9.27, 3.53]]}}, "density": {"method": "The volume that VASP's r²SCAN gave after the learned potential's quench.", "known_error": "Against 31 measured amorphous metals it was 3% high on average, and its root-mean-square error in a change was 9%.", "g_per_cm3": 7.05}}